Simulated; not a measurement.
{"formula": "TaCo2", "space_group": "Fd-3m", "property": "a structure, formation energy and energy above competing phases from up to four learned potentials", "method": {"name": "a look by learned potentials, starting from the crystal as relaxed in r²SCAN", "program": "UPET 0.3.1; MACE 0.3.16; ASE 3.30", "run_in": "the learned potential PET-OMATPES", "as_run": ["Learned potentials relaxed the crystal again, with its symmetry kept, so the structure and all values here come from their relaxations and not from DFT's. They give no moments and no gap. This is PET-OMATPES's structure."], "in_general": "Up to four learned potentials, and not DFT, relax the crystal, its elements and its likeliest competing phases: PET-MAD 1.6 and PET-OMATPES, which learned r²SCAN, and PET-OMat and MACE-MPA-0, which learned PBE. The first that suits it gives the values. None has dispersion or tells magnetic orders apart. For nine in ten dense, nonmagnetic crystals, volume was within 1% of r²SCAN's, and energy above competing phases within 25 meV per atom. ASE relaxes each structure, and our own scripts compare their energies. A gas is taken as a solid, with a fixed correction to r²SCAN's gas in the potentials that learned that functional.", "caveats": ["In our tests against r²SCAN, PET-OMATPES's formation energies were typically 0.1 eV too low for each Co (with a scatter of 0.1)."]}, "notes": ["potential | learned from | space group | volume (Å³ per atom) | formation energy (eV per atom) | height above the lowest mixture (meV per atom) | height above the formula's lowest other listed structure (meV per atom)", "In our tests against r²SCAN, PET-OMATPES's formation energies were typically 0.1 eV too low for each Co (with a scatter of 0.1).", "Fixed settings of the potentials' relaxations of a crystal and its competing phases, unless a run says otherwise: BFGS moves the atoms and the cell together, in steps of up to 0.15 Å, until the forces are under 0.003 eV/Å or ten energies in a row lie within 0.04 meV per atom. It stops after 300 steps, or fewer in a cell of over 20 atoms, and has then settled only if its energy moved by under 2 meV per atom in the last fifth of those steps."], "structure": {"origin_choice": 2, "cell": {"a": 6.754}, "sites": [["Ta", "8a", 0.125, 0.125, 0.125], ["Co", "16d", 0.5, 0.5, 0.5]], "relaxed_in": "r²SCAN", "starting_structure": "a measured one from the Crystallography Open Database"}, "values": {"volume_in_a_learned_potential_at_its_own_relaxed_structure_in_Å³_per_atom": 12.43, "formation_energy_in_a_learned_potential_at_its_own_relaxed_structures_in_eV_per_atom": -0.091, "energy_above_competing_phases_in_a_learned_potential_at_its_own_relaxed_structures_in_meV_per_atom": 46}, "notes_on_the_results": {"notes": ["Learned potentials relaxed the crystal again, with its symmetry kept, so the structure and all values here come from their relaxations and not from DFT's. They give no moments and no gap. This is PET-OMATPES's structure.", "Relaxed TaCo₂: space group Fd-3m, 6 atoms in the primitive cell, 12.43 Å³ per atom, 13.31 g/cm³", "{\"group\": \"Fd-3m\", \"origin\": 2, \"cell\": {\"a\": 6.681}, \"sites\": [[\"Ta\", \"8a\", 0.125, 0.125, 0.125], [\"Co\", \"16d\", 0.5, 0.5, 0.5]]}", "Neighbours: Ta has 12 Co at 2.77 Å and 4 Ta at 2.89 Å. Co has 6 Co at 2.36 Å and 6 Ta at 2.77 Å [icosahedron].", "PET-OMATPES | r²SCAN | Fd-3m | 12.43 | −0.091 | 46 | 25", "PET-OMat | PBE | Fd-3m | 12.63 | −0.225 | −6 | −1", "MACE-MPA-0 | PBE | Fd-3m | 12.75 | −0.221 | −10 | 3", "Each potential's energies are on its own scale. It relaxed the elements too, and the listed phases that were likeliest to compete: 5 compounds of other formulas and 3 other structures of this formula. In PET-OMATPES the energy above these competing phases is 46 meV per atom, which is the height above the mixture.", "PET-MAD is left out, since it learned from calculations without spin. Given the above, the following numbers count as no result, and can be far off. PET-MAD gave a volume of 12.29 Å³ per atom, a formation energy of −0.401 eV per atom, a height of 1 meV per atom above the lowest mixture and a height of −2 meV per atom above the formula's lowest other listed structure.", "In PET-OMATPES, the lowest mixture is 67% TaCo (from the Materials Project, space group Pm-3m) and 33% elemental Co (space group P6_3/mmc), by atoms. In PET-OMat, it is 89% TaCo₃ (structure by analogy, space group P6_3/mmc) and 11% elemental Ta (space group Im-3m), by atoms. In MACE-MPA-0 and PET-MAD, it is 89% TaCo₃ (from the Materials Project, space group Pm-3m) and 11% elemental Ta (space group Im-3m), by atoms. In PET-OMATPES, the formula's lowest other listed structure is TaCo₂ (structure by analogy, space group I4/mmm). In PET-OMat, MACE-MPA-0 and PET-MAD, it is TaCo₂ (from the Materials Project, space group P6_3/mmc).", "Relaxing the crystal took 4 steps in PET-OMATPES (from PET-OMat's result), 3 steps in PET-OMat and 2 steps in MACE-MPA-0."]}, "run_times": {"this_calculation": ["The learned potentials MACE-MPA-0, PET-MAD, PET-OMat and PET-OMATPES, relaxation in each, 13 runs: from 11 s (1 atom) to 57 s (24 atoms) on 4 vCPUs, summing to 7.4 min."]}}